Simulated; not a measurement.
{"formula": "ZrNb3C4", "space_group": "Cmmm", "property": "electric field gradients and quadrupole couplings", "method": {"name": "r²SCAN", "program": "dft", "known_error": "In our tests on 74 crystals, 83 quadrupole couplings of various elements lay typically 10% from the measured ones, and within 25% four times in five, though small ones can be far off."}, "notes": ["The gradients are for atoms at rest. Vzz is the tensor's principal value of largest size. A coupling is the size of eQVzz/h, for the isotope's tabulated quadrupole moment Q (Stone, IAEA, INDC(NDS)-0833, 2021). A site's number counts its element's sites in the structure's order."], "caution": "Some of these results are doubtful; see the notes after them.", "structure": {"cell": {"a": 6.421, "b": 9.056, "c": 3.206}, "sites": [["Zr", "2a", 0, 0, 0], ["Nb", "2b", 0.5, 0, 0], ["Nb", "4f", 0.25, 0.25, 0.5], ["C", "4h", 0.2572, 0, 0.5], ["C", "4i", 0, 0.2537, 0]], "relaxed_in": "r²SCAN", "starting_structure": "a calculated one from the Alexandria database"}, "values": {"sites": {"Zr": {"Vzz_1e21_V_per_m2": -0.77, "asymmetry": 0.09, "isotope": "91Zr", "quadrupole_coupling_size_MHz": 3.29, "highest_NQR_line_MHz": 0.987}, "Nb1": {"Vzz_1e21_V_per_m2": -1.63, "asymmetry": 0.04, "Vzz_axis": "along a", "isotope": "93Nb", "quadrupole_coupling_size_MHz": 12.6, "highest_NQR_line_MHz": 2.1}, "Nb2": {"Vzz_1e21_V_per_m2": -2.3, "asymmetry": 0.28, "Vzz_axis": "at 28° to its shortest bond (to C)", "isotope": "93Nb", "quadrupole_coupling_size_MHz": 17.8, "highest_NQR_line_MHz": 2.94}, "C1": {"Vzz_1e21_V_per_m2": 0.06, "asymmetry": 0.74}, "C2": {"Vzz_1e21_V_per_m2": -0.12, "asymmetry": 0.55}}}, "ground_state": {"method": "r²SCAN", "program": "dft", "energy_above_hull_meV_per_atom": 9, "magnetic_order": "none"}, "notes_on_the_results": {"notes": ["By Löwdin's projections, Nb1's d orbitals hold 3.88 electrons, and dxy + dx²−y² − (dxz + dyz)/2 − dz² is −0.05, with z along the axis of Vzz; Nb2's d orbitals hold 3.88 electrons, and dxy + dx²−y² − (dxz + dyz)/2 − dz² is −0.05, with z along the axis of Vzz. These counts move charge from anions to cations, so they compare only between sites with like neighbours, and to about 0.03 electron. A positive imbalance makes Vzz more positive, but uneven p orbitals, which aren't counted, often outweigh it.", "At Zr, C1 and C2, a coarser mesh of k-points may change the gradient by up to a quarter, or by 0.04 × 10²¹ V/m² where it is small."]}, "run_times": {"this_property": ["r²SCAN single point with electric field gradients, 2 runs (8 atoms): 8 s (2,000 k-points) and 15 s (4,394 k-points) on 16 vCPUs (AMD EPYC).", "r²SCAN single point (8 atoms, 960 k-points): 19 s on 4 vCPUs (AMD EPYC).", "Together these used 7.4 vCPU-minutes."]}}